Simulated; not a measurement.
{"material": "amorphous Sr₀.₆Hf₀.₄O₁.₄ on 4H-SiC", "family": "amorphous insulators on GaN and silicon carbide", "design": {"channel": "4H-SiC", "host": "Sr", "guest": "Hf", "share": 0.4, "nitrogen": 0}, "what": "one cell of amorphous Sr₀.₆Hf₀.₄O₁.₄", "formula": "Hf17Sr25O59", "method": "Quenched from the melt with the learned potential PET-MAD, which also gave the vibrations, and relaxed with its cell in r²SCAN (our DFT code). The gap with vibrations is from one snapshot, so its difference from the gap at rest is noisy. A gap is at Γ. It passes over one filled level for every 20 anions, and up to as many empty ones that are spread over fewer than ten atoms. The optical permittivity is from r²SCAN in VASP.", "check_against_measurements": {"summary": "Barriers for holes were compared with 18 photoemission values from three groups, mostly of simple oxides on GaN. A change of insulator within one group's values was 0.63 eV off, against 1.03 eV for predicting no change, but among the metal oxides alone it was hardly better than predicting no change. Barriers for electrons failed the same check (1.6 eV off, no better than no change), and oxynitrides, the interface's own dipole and the other properties are unchecked.", "properties": {"barrier for holes": {"bar": "missed, with an error in a change of 0.63 eV, where 0.5 was allowed and predicting no change gives 1.03", "least_change_taken_as_resolved": "0.65 eV"}}, "failed": {"barrier for electrons": "an error in a change of 1.63 eV, against a bar of 0.50 and 1.60 for predicting no change"}}, "known_limit": "Against 12 measured cases on GaN and SiC, ten of this method's conduction edges were within about 0.8 eV, as often high as low. MgO's was about 3 eV too low, and that of an oxide of Al and Ti 1.5 eV too high. So a change in the barrier for electrons between insulators was no better than predicting none.", "caveats": ["By our own rule, a cell is partly crystallised if its cations' strongest Bragg peak is over half a perfect crystal's. Glassy ones have 0.15 to 0.4 of it, and some lie between.", "The hybrid's gaps of these glasses can miss those of real films by about 2 eV either way. Silica's is 9.9 eV against a measured 8.9 (Afanas'ev and Stesmans, 2000), and MgO's barriers on GaN are 2.3 eV for holes and 0.1 for electrons, against a measured 1.2 and 2.8 (Supardan and colleagues, 2019)."], "quench_ps": 13.8, "partly_crystallised": false, "density_g_cm3": 5.928, "optical_permittivity_zz": 3.341, "gap_ev": {"r2scan": 3.381, "hse06": 4.326, "dielectric_dependent_pbe0": 5.485, "dielectric_dependent_pbe0_with_vibrations": 5.544}, "cations": {"Hf": {"anions_around": 5.471, "median_bond_angstrom": 2.065}, "Sr": {"anions_around": 5.76, "median_bond_angstrom": 2.538}}, "largest_force_left_ev_angstrom": 0.048, "structure_from_learned_potential": {"lattice_angstrom": [[11.976, 0.0, 0.0], [0.0, 11.976, 0.0], [0.0, 0.0, 11.976]], "sites_fractional": [["O", 0.5894, 0.3128, 0.1731], ["Hf", 0.7234, 0.4265, 0.1515], ["Hf", 0.7225, 0.0687, 0.8377], ["Hf", 0.9264, 0.6108, 0.0091], ["O", 0.3167, 0.9026, 0.3775], ["O", 0.8606, 0.1416, 0.9258], ["Sr", 0.3642, 0.8636, 0.084], ["Hf", 0.6889, 0.2366, 0.3126], ["Hf", 0.9883, 0.1134, 0.8124], ["Sr", 0.8341, 0.0818, 0.1117], ["O", 0.7059, 0.9232, 0.9292], ["O", 0.8346, 0.5858, 0.3951], ["Hf", 0.1197, 0.413, 0.8122], ["Sr", 0.0389, 0.8642, 0.0625], ["O", 0.6386, 0.5653, 0.7912], ["O", 0.6576, 0.5787, 0.1915], ["O", 0.2653, 0.6898, 0.5081], ["O", 0.2115, 0.3486, 0.672], ["Sr", 0.582, 0.139, 0.5899], ["O", 0.799, 0.2108, 0.4361], ["Sr", 0.4294, 0.1304, 0.8418], ["Hf", 0.2326, 0.716, 0.3478], ["O", 0.0455, 0.0799, 0.6581], ["O", 0.6894, 0.4102, 0.3511], ["O", 0.6209, 0.1645, 0.9469], ["Sr", 0.9887, 0.5134, 0.2843], ["O", 0.653, 0.1014, 0.2209], ["Sr", 0.8604, 0.076, 0.5717], ["O", 0.5436, 0.3442, 0.6185], ["Hf", 0.6655, 0.6027, 0.3668], ["O", 0.6903, 0.7743, 0.658], ["O", 0.2559, 0.5063, 0.8783], ["Sr", 0.5336, 0.849, 0.8377], ["O", 0.5015, 0.5319, 0.3603], ["O", 0.4533, 0.7011, 0.7009], ["O", 0.2939, 0.4363, 0.121], ["O", 0.1008, 0.0236, 0.9032], ["Hf", 0.1875, 0.9894, 0.3164], ["O", 0.5725, 0.7105, 0.4866], ["Sr", 0.1703, 0.1843, 0.544], ["O", 0.865, 0.996, 0.7625], ["Sr", 0.1726, 0.4966, 0.5272], ["Sr", 0.8258, 0.8014, 0.8169], ["O", 0.3715, 0.1636, 0.6364], ["Sr", 0.1925, 0.6041, 0.0535], ["O", 0.7027, 0.7718, 0.3326], ["Hf", 0.5424, 0.1702, 0.0921], ["O", 0.3616, 0.3886, 0.4914], ["O", 0.2191, 0.8613, 0.6893], ["Hf", 0.5314, 0.4006, 0.4575], ["O", 0.5783, 0.0245, 0.7556], ["O", 0.5825, 0.9628, 0.4847], ["Sr", 0.4625, 0.0501, 0.3333], ["O", 0.4577, 0.0332, 0.134], ["O", 0.063, 0.3553, 0.4151], ["O", 0.3599, 0.9563, 0.8905], ["O", 0.8496, 0.8845, 0.4982], ["O", 0.2004, 0.3, 0.9272], ["O", 0.0061, 0.28, 0.8051], ["Hf", 0.5943, 0.6399, 0.6449], ["O", 0.1739, 0.5634, 0.3289], ["O", 0.4839, 0.49, 0.9865], ["O", 0.5353, 0.7246, 0.0061], ["O", 0.1922, 0.9599, 0.1553], ["O", 0.8125, 0.281, 0.2004], ["Sr", 0.6948, 0.8145, 0.1115], ["Sr", 0.8265, 0.4113, 0.5073], ["Sr", 0.9071, 0.7869, 0.3155], ["Sr", 0.6376, 0.3468, 0.8125], ["O", 0.7679, 0.6674, 0.981], ["Hf", 0.6877, 0.8398, 0.4901], ["Sr", 0.9797, 0.2035, 0.3195], ["O", 0.4013, 0.2321, 0.0283], ["Hf", 0.3452, 0.3856, 0.9657], ["O", 0.0657, 0.0449, 0.422], ["Hf", 0.3759, 0.3231, 0.657], ["O", 0.0104, 0.6691, 0.141], ["O", 0.0924, 0.5382, 0.7028], ["Hf", 0.6177, 0.5845, 0.9545], ["Sr", 0.2511, 0.6577, 0.7479], ["O", 0.025, 0.4922, 0.941], ["Sr", 0.4487, 0.5648, 0.173], ["O", 0.0279, 0.1791, 0.1339], ["O", 0.7055, 0.4349, 0.9877], ["O", 0.2191, 0.7781, 0.9363], ["O", 0.3137, 0.7106, 0.2011], ["O", 0.8715, 0.8978, 0.1595], ["O", 0.6486, 0.5159, 0.535], ["Sr", 0.2077, 0.1446, 0.0636], ["O", 0.7374, 0.1884, 0.7112], ["O", 0.9792, 0.738, 0.9167], ["O", 0.4281, 0.3322, 0.8149], ["Sr", 0.9471, 0.3152, 0.0114], ["Sr", 0.2607, 0.3567, 0.3036], ["Hf", 0.2127, 0.9103, 0.8444], ["O", 0.542, 0.238, 0.4034], ["O", 0.88, 0.4808, 0.1246], ["Sr", 0.3947, 0.8349, 0.5545], ["O", 0.1045, 0.8225, 0.3556], ["O", 0.2603, 0.1421, 0.323], ["Sr", 0.0629, 0.8882, 0.5556]]}, "structure_after_r2scan": {"lattice_angstrom": [[12.131, 0.164, 0.097], [0.164, 11.992, 0.015], [0.097, 0.015, 11.881]], "sites_fractional": [["O", 0.5917, 0.3112, 0.1713], ["Hf", 0.7221, 0.4266, 0.1549], ["Hf", 0.7249, 0.0705, 0.836], ["Hf", 0.9256, 0.6104, 0.013], ["O", 0.3155, 0.9005, 0.3744], ["O", 0.8581, 0.1435, 0.9236], ["Sr", 0.3668, 0.8619, 0.0825], ["Hf", 0.686, 0.2346, 0.3112], ["Hf", 0.988, 0.1138, 0.812], ["Sr", 0.8366, 0.0814, 0.1114], ["O", 0.7093, 0.9255, 0.9283], ["O", 0.8275, 0.5772, 0.398], ["Hf", 0.1244, 0.4114, 0.8175], ["Sr", 0.0408, 0.8613, 0.0623], ["O", 0.6409, 0.5674, 0.7927], ["O", 0.6533, 0.5797, 0.191], ["O", 0.2624, 0.6884, 0.5094], ["O", 0.2119, 0.3461, 0.6722], ["Sr", 0.5834, 0.139, 0.5886], ["O", 0.7953, 0.2104, 0.4351], ["Sr", 0.4303, 0.1304, 0.8456], ["Hf", 0.2293, 0.7153, 0.3482], ["O", 0.0444, 0.0838, 0.6554], ["O", 0.6827, 0.4084, 0.351], ["O", 0.6203, 0.1675, 0.9448], ["Sr", 0.987, 0.5092, 0.2879], ["O", 0.6557, 0.0997, 0.2199], ["Sr", 0.8624, 0.0756, 0.5692], ["O", 0.5411, 0.3432, 0.6161], ["Hf", 0.6619, 0.6043, 0.3675], ["O", 0.6879, 0.7748, 0.6605], ["O", 0.2563, 0.507, 0.8828], ["Sr", 0.5399, 0.8521, 0.8362], ["O", 0.4992, 0.5382, 0.3625], ["O", 0.4537, 0.7055, 0.7038], ["O", 0.2964, 0.4402, 0.1223], ["O", 0.1001, 0.0232, 0.9015], ["Hf", 0.1884, 0.9888, 0.3133], ["O", 0.5728, 0.7147, 0.488], ["Sr", 0.1702, 0.1862, 0.5416], ["O", 0.8681, 0.9959, 0.7608], ["Sr", 0.1715, 0.4954, 0.528], ["Sr", 0.8293, 0.8013, 0.8155], ["O", 0.3749, 0.1627, 0.6366], ["Sr", 0.1901, 0.6051, 0.0563], ["O", 0.7049, 0.771, 0.3331], ["Hf", 0.5449, 0.1683, 0.0924], ["O", 0.3597, 0.3886, 0.4902], ["O", 0.2197, 0.8633, 0.6878], ["Hf", 0.5274, 0.4025, 0.4559], ["O", 0.5827, 0.0284, 0.7568], ["O", 0.5812, 0.9634, 0.483], ["Sr", 0.4609, 0.0488, 0.3326], ["O", 0.4699, 0.025, 0.1302], ["O", 0.0753, 0.3481, 0.4108], ["O", 0.3607, 0.9557, 0.8876], ["O", 0.8466, 0.8842, 0.4983], ["O", 0.2142, 0.2976, 0.9222], ["O", 0.0127, 0.2789, 0.8122], ["Hf", 0.5934, 0.6424, 0.647], ["O", 0.167, 0.5674, 0.3304], ["O", 0.4892, 0.4883, 0.9834], ["O", 0.5369, 0.7266, 0.0072], ["O", 0.1928, 0.9607, 0.1509], ["O", 0.8112, 0.2793, 0.2005], ["Sr", 0.693, 0.8209, 0.1119], ["Sr", 0.8099, 0.4055, 0.5137], ["Sr", 0.9073, 0.7851, 0.3153], ["Sr", 0.6317, 0.3489, 0.8149], ["O", 0.7687, 0.6676, 0.981], ["Hf", 0.6876, 0.8405, 0.4911], ["Sr", 0.978, 0.2057, 0.3177], ["O", 0.4028, 0.2322, 0.0359], ["Hf", 0.3502, 0.3872, 0.9669], ["O", 0.0664, 0.0477, 0.4191], ["Hf", 0.3749, 0.3212, 0.656], ["O", 0.0066, 0.6675, 0.1451], ["O", 0.0985, 0.5386, 0.7087], ["Hf", 0.6216, 0.5858, 0.9579], ["Sr", 0.252, 0.6575, 0.7486], ["O", 0.0255, 0.4889, 0.9468], ["Sr", 0.4478, 0.5647, 0.1728], ["O", 0.0247, 0.1811, 0.1293], ["O", 0.7106, 0.4346, 0.9889], ["O", 0.2187, 0.7805, 0.9352], ["O", 0.3096, 0.7092, 0.1991], ["O", 0.8716, 0.8963, 0.158], ["O", 0.6412, 0.5162, 0.5359], ["Sr", 0.2042, 0.1465, 0.0604], ["O", 0.7383, 0.1908, 0.7082], ["O", 0.9796, 0.7348, 0.9193], ["O", 0.4294, 0.3307, 0.8137], ["Sr", 0.934, 0.3174, 0.0091], ["Sr", 0.2629, 0.3513, 0.3023], ["Hf", 0.2161, 0.9125, 0.8432], ["O", 0.5386, 0.2385, 0.4002], ["O", 0.8757, 0.4829, 0.1303], ["Sr", 0.393, 0.8303, 0.5507], ["O", 0.1036, 0.8257, 0.3546], ["O", 0.2623, 0.138, 0.3189], ["Sr", 0.0648, 0.8912, 0.5552]]}, "run_times": ["r²SCAN and HSE06 on the channel's crystal in our DFT code (8 atoms): 8 s on 16 vCPUs (Intel Xeon).", "melt, quench and vibrations of the glass with PET-MAD, 6 runs (101 atoms): 1,459 to 1,551 s each on 4 vCPUs (AMD EPYC).", "r²SCAN relaxation of the glass in our DFT code, 6 runs (101 atoms): 190 to 636 s each on 16 vCPUs (AMD EPYC, Intel Xeon).", "levels of the glass in our DFT code, once with HSE06 and twice with dielectric-dependent PBE0, 6 runs (101 atoms): 449 to 887 s each on 16 vCPUs (AMD EPYC, Intel Xeon).", "melt and quench of the insulator on the channel with PET-MAD, 10 runs (276 atoms): 640 to 2,003 s each on 16 vCPUs (AMD EPYC, Intel Xeon).", "r²SCAN relaxation of the stack in our DFT code, 10 runs (372 atoms): 292 to 755 s each on 16 vCPUs (AMD EPYC, Intel Xeon)."]}